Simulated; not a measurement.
{"formula": "Ba(VO)2(HSeO3)2(SeO3)2", "space_group": "P2_1/c", "property": "electric field gradients and quadrupole couplings", "method": {"name": "r²SCAN+U (U = 1 eV on V)", "program": "dft", "known_error": "In our tests on 74 crystals, none a known magnet or with a U, 83 quadrupole couplings lay typically 10% from the measured ones, but small ones can be far off, and in four salts with nearly degenerate d orbitals Fe's Mössbauer splittings were mostly 1.6 to 3 times too large."}, "notes": ["The gradients are for atoms at rest. Vzz is the tensor's principal value of largest size. A coupling is the size of eQVzz/h, for the isotope's tabulated quadrupole moment Q (Stone, IAEA, INDC(NDS)-0833, 2021). A site's number counts its element's sites in the structure's order.", "The gradients are those of the magnetic state, whose order, uneven filling of the orbitals or slight distortion can give a site a gradient or an asymmetry that the structure's symmetry forbids. Where it makes a site's atoms differ, the largest is given. An NQR line leaves out the hyperfine field of that order, which would split it.", "Our tests had no ²H. Where water or a CH₃, NH₃ or NH₄ group turns, a measured coupling is an average, and can be far smaller.", "The remaining notes are on the crystal's structure and ground state.", "r²SCAN+U can choose the wrong magnetic order, or give one to a crystal that really has none.", "A U can give moments to a compound with one d electron that really has none, as it does the metal SrVO₃, and VO₂, whose ions really pair."], "caution": "Some of these results are doubtful; see the notes after them.", "structure": {"cell": {"a": 9.72, "b": 7.062, "c": 9.888, "beta": 116.5}, "sites": [["Ba", "2a", 0, 0, 0], ["V", "4e", 0.2053, 0.0248, 0.4463], ["H", "4e", 0.3731, 0.0834, 0.0563], ["Se", "4e", 0.1868, 0.0068, 0.7547], ["Se", "4e", 0.4432, 0.078, 0.3106], ["O", "4e", 0.0051, 0.5648, 0.2187], ["O", "4e", 0.1535, 0.1522, 0.6036], ["O", "4e", 0.195, 0.6896, 0.997], ["O", "4e", 0.2205, 0.1609, 0.8983], ["O", "4e", 0.2718, 0.5204, 0.7835], ["O", "4e", 0.4275, 0.0875, 0.583], ["O", "4e", 0.4447, 0.4961, 0.6423]], "relaxed_in": "r²SCAN+U (U = 1 eV on V)", "starting_structure": "a calculated one from the Materials Project"}, "values": {"sites": {"Ba": {"Vzz_1e21_V_per_m2": -8.82, "asymmetry": 0.74, "isotope": "137Ba", "quadrupole_coupling_size_MHz": 50.3, "highest_NQR_line_MHz": 27.4}, "V": {"Vzz_1e21_V_per_m2": 4.6, "asymmetry": 0.1, "Vzz_axis": "towards a neighbouring O", "isotope": "51V", "quadrupole_coupling_size_MHz": 5.78, "highest_NQR_line_MHz": 1.24}, "H": {"Vzz_1e21_V_per_m2": 2.89, "asymmetry": 0.17, "isotope": "2H", "quadrupole_coupling_size_MHz": 0.2, "highest_NQR_line_MHz": 0.158}, "Se1": {"Vzz_1e21_V_per_m2": -36.0, "asymmetry": 0.09}, "Se2": {"Vzz_1e21_V_per_m2": -34.8, "asymmetry": 0.18}, "O1": {"Vzz_1e21_V_per_m2": 13.9, "asymmetry": 0.26, "isotope": "17O", "quadrupole_coupling_size_MHz": 8.59, "highest_NQR_line_MHz": 2.54}, "O2": {"Vzz_1e21_V_per_m2": 13.4, "asymmetry": 0.34, "isotope": "17O", "quadrupole_coupling_size_MHz": 8.32, "highest_NQR_line_MHz": 2.44}, "O3": {"Vzz_1e21_V_per_m2": -2.5, "asymmetry": 0.2, "isotope": "17O", "quadrupole_coupling_size_MHz": 1.55, "highest_NQR_line_MHz": 0.461}, "O4": {"Vzz_1e21_V_per_m2": 13.8, "asymmetry": 0.13, "isotope": "17O", "quadrupole_coupling_size_MHz": 8.53, "highest_NQR_line_MHz": 2.55}, "O5": {"Vzz_1e21_V_per_m2": 13.6, "asymmetry": 0.34, "isotope": "17O", "quadrupole_coupling_size_MHz": 8.43, "highest_NQR_line_MHz": 2.47}, "O6": {"Vzz_1e21_V_per_m2": 14.4, "asymmetry": 0.3, "isotope": "17O", "quadrupole_coupling_size_MHz": 8.9, "highest_NQR_line_MHz": 2.62}, "O7": {"Vzz_1e21_V_per_m2": -13.9, "asymmetry": 0.93, "isotope": "17O", "quadrupole_coupling_size_MHz": 8.61, "highest_NQR_line_MHz": 2.3}}}, "ground_state": {"method": "r²SCAN+U", "program": "dft", "energy_above_hull_meV_per_atom": 0, "magnetic_order": "ferromagnetic", "kind_of_order_is_decided_in_this_method": false}, "notes_on_the_results": {"notes": ["Among the atoms of V, Vzz lies along 2 different directions.", "By Löwdin's projections, V's d orbitals hold 3.22 electrons, and dxy + dx²−y² − (dxz + dyz)/2 − dz² is +0.33, with z along the axis of Vzz. These counts move charge from anions to cations, so they compare only between sites with like neighbours, and to about 0.03 electron. A positive imbalance makes Vzz more positive, but uneven p orbitals, which aren't counted, often outweigh it.", "Where the asymmetry is near 1, Vzz's sign and axis say little.", "The remaining notes are on the crystal's structure and ground state.", "The magnetic order is undecided, since the lowest states are too close to rank with confidence.", "The gap depends on the order: in r²SCAN+U and on the same k-points, another state, with opposed spins and no net moment, has a gap that is 0.08 eV wider.", "The electrons with a U may settle in several states, and this is the lowest that a search found in this cell."]}, "run_times": {"this_property": ["r²SCAN+U single point with electric field gradients (46 atoms, 72 k-points, spin-polarised): 1.8 min on 16 vCPUs (AMD EPYC).", "r²SCAN+U single point (46 atoms, 72 k-points, spin-polarised): 2.1 min on 16 vCPUs (AMD EPYC).", "Together these used 61 vCPU-minutes."]}}